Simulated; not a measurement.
{"title": "SiF₄ leaving (*Si)SiF₃, with a neighbour's F, on Si(110), with one F on each top Si atom (after 2 F₂)", "sort": "elimination of a saturated product", "process": "chemical etching, by neutral molecules or atoms in a vacuum, with no ions, light or solvent", "equation": "(*Si)SiF₃ + *Si–F → *Si–*Si + SiF₄(g)", "notation": "A star marks an atom that is bound to the rest of the solid, a dot a dangling bond, and (g) one molecule or atom in the gas.", "surface": "Si(110), with one F on each top Si atom. It was made from the H-ended face, with F in place of each H. The surface had already been through (*Si)(*SiF)₂SiF + F₂(g) → (*Si)(*SiF)SiF₂ + *SiF₂. Then came (*Si)(*SiF)SiF₂ + F₂(g) → (*Si)SiF₃ + *SiF₂. Each earlier step gave the lowest such product that a search found, whatever its barrier.", "series": [{"series": "A surface atom takes a neighbour's end group (the atom's end groups: F₃; the atom's bonds to the solid: 1; the earlier steps: 2 × F₂; the group that moves: F)", "what_changes": "the surface and its site", "here": "Si(110), with one F on each top Si atom; site 1; (*Si)SiF₃"}], "method": {"slab": "The slab was cut from the bulk crystal, with 5 atomic layers and an H-capped back. The lowest layer and its H are held. For this record DFT relaxed all but the 24 held atoms of the slab's 88 (Si₆₀H₁₂F₁₆), in a periodic cell of 11.53 by 10.87 Å at 90° (1.25 nm²) that is 25 Å high. The cell's sides and the held atoms' places were set beforehand, with our DFT code, another plane-wave PAW code.", "dft": "Plane-wave PAW DFT in VASP 6.6.1, with a cutoff of 500 eV, a 2×2 mesh of k-points shifted from Γ by 0.5 and 0.5 of a step, Gaussian smearing of 0.01 eV and a dipole correction. Each gas is one molecule in a box, at the same cutoff. The PAW datasets are VASP's F_GW_new, H_GW and Si, whose projectors are applied in real space on slabs. Structures were converged on r²SCAN+rVV10's own forces, to 0.03 eV/Å unless a doubt says otherwise, by our optimiser, in which a learned potential only chooses the next point. Each energy is then a single point from a fresh start, with its total moment held at a whole number. Where a closed shell on a slab had orbitals that polarise easily, or a narrow gap, a start with opposed moments was tried too, and a triplet if that won, if the gap was narrow or, in r²SCAN+rVV10, if one atom had filled and empty levels close together. A molecule with a small gap was tried at other total moments. Other methods began from r²SCAN+rVV10's moments, and on a slab kept an open shell's total. The lowest state is given, and that search can miss a lower one. The values in HSE06-D3(BJ), rev-vdW-DF2 and RPBE are such single points on r²SCAN+rVV10's structures, and not those methods' own minima or saddles. RPBE has no dispersion term, so can put a state that dispersion binds, as it does a large adsorbed molecule, far too high. Short launches in RPBE start each run, seed its spins, and print the charges of r²SCAN+rVV10's orbitals, which they then hold still. Their energies and forces, of which VASP can warn, aren't used. HSE06's exact exchange is on VASP's coarser grid (PRECFOCK = Fast), which by an estimate puts about 1% of such cases off by 0.02 to 0.05 eV, or over 10% of a small value.", "search": "Paths were searched with the potential PET-MAD (PET-MAD-S 1.6, learned from r²SCAN without spin), with D3(BJ) added. From 6 choices of reacting atoms it relaxed 105 poses with the bonds half made, tried to climb from 11 of them to saddles, and drove the bonds from 10 other starts, and found 8 paths, repeats included. 5 of the lowest paths were then tried in DFT. The record gives the lowest, preferring those without side reactions. Each saddle has a negative curvature in DFT, and was followed down on both sides. A lower path, or another reaction altogether, may exist. Beside those counts, a second search from 28 new starts, with another learned potential, offered DFT two further paths. The lowest product was also sought by a second search, from new starts.", "clusters": "A value “on a cluster” is the slab's in HSE06-D3(BJ), plus the named method's less HSE06-D3(BJ)'s on H18F6Si12, which is cut from each structure around the reacting atoms, with H on its 18 cut bonds. A gas is its own cluster. Those runs are PySCF's, all-electron and scalar-relativistic (X2C), with density fitting and no counterpoise correction. The functionals are in x2c-TZVPPall with added diffuse functions, and the VV10 and rVV10 terms are evaluated on densities that were converged without them. Whatever the cluster leaves out, such as most of a molecule's binding by dispersion, stays the hybrid's. As a test of the cut, the change from r²SCAN+rVV10 to HSE06-D3(BJ) in the reaction energy differs by 0.11 eV between cluster and slab, or 17% of that value. In six steps of deposition, ωB97M-V's values on a cluster lay a mean 0.07 eV (6%) from its values on the whole slab in our DFT code, mostly binding more, and 0.19 eV (25%) for one adsorption.", "zero_point_terms": "They are harmonic, from the vibrations of 13 atoms at and around the reacting bonds, with all the others held. DFT's are from central differences of 0.03 Å, which soften the turning of an X–H, so that a free H₂'s or HF's reads up to about 200i cm⁻¹. "}, "known_errors": ["Against seven measured activation energies of eliminations from silanes, halodisilanes and germanes in the gas, r²SCAN+rVV10 with zero-point terms was off by 0.18 eV on average (8%), and missed our mark on the changes between like reactions (0.28 eV off, or about 100% of their mean size). On those molecules ωB97M-V (7%) and CCSD(T) (5%) met our marks. Taking SiF₂, SiCl₂, GeCl₂ or GeBr₂ out of a whole dimer on a perfect (100) terrace needed about twice the energy that their measured desorption temperatures imply (2.1 eV or 93% more, for an assumed prefactor of 10¹⁴ per second), which missed our mark, so a real face probably loses them by another route. These checks, and any counts of repeated searches, are from calculations in our DFT code, another code. The quickest 26 of 28 steps that were searched afresh in both codes had the same sort of outcome, though in one a search found only a part of the path. Their r²SCAN+rVV10 barriers and other energies differed by a mean 0.018 eV (under 2%), and by at most 0.05 eV but for two reaction energies (0.13 and 0.28 eV), whose searches probably found different products. The other 2 weren't compared.", "In a random 44 steps with a whole barrier, a harder search from another seed moved that by a mean 0.04 eV (3%), and lowered no highest saddle by over 0.05 eV, but in two it found only a barrier 0.3 or 0.5 eV (5 or 48%) higher. Of eight with a partial or stray path, it lowered one by 1.05 eV (75% of those barriers' mean). Of 11 with no barrier, it gave a saddle in one. ", "Energies are electronic ones, extrapolated to no smearing, with no zero-point, thermal or entropy terms and no spin–orbit coupling. They hold for this slab and coverage, and the slab's size wasn't varied for this case.", "A surface that earlier steps prepared may not be in its lowest form. ", "The earlier steps leave the group in a pit, where its neighbours' new atoms can press on it, and its leaving relieves that strain. "], "doubts": ["Some of these results are doubtful; see the notes after them."], "reacting_bonds": {"mechanism_searched": "The reacting Si atom takes F from a nearby atom, and leaves. The two atoms that lose a bond are free to join.", "site_and_mechanism": "from a nearby atom", "bonds_to_form": ["Si49–F80"], "bonds_to_break": ["Si56–F80", "Si49–Si46"], "pairs_that_the_search_drew_together": ["Si56–Si46"]}, "outcome": "One saddle was found on the path.", "values": [{"quantity": "barrier, for a later part of the step", "definition": "The energy of the saddle less that of the surface before the step. The path itself starts 0.74 eV above the latter, and no barrier between those two was calculated.", "eV": {"r²SCAN+rVV10": 1.19, "HSE06-D3(BJ)": 1.12, "rev-vdW-DF2": 1.07, "RPBE": 0.83, "ωB97M-V on a cluster": 1.12}, "agreement": "The slab's 3 methods with dispersion span 0.12 eV, or 10% of r²SCAN+rVV10's value.", "zero_point_term_to_add_eV": {"r²SCAN+rVV10": -0.02}}, {"quantity": "reverse barrier, for a part of the step", "definition": "The energy of the saddle less that of the path's end.", "eV": {"r²SCAN+rVV10": 2.22, "HSE06-D3(BJ)": 2.27, "rev-vdW-DF2": 2.31, "RPBE": 2.99, "ωB97M-V on a cluster": 2.16}, "agreement": "The slab's 3 methods with dispersion span 0.09 eV, or 4% of r²SCAN+rVV10's value.", "zero_point_term_to_add_eV": {"r²SCAN+rVV10": 0.01}}, {"quantity": "reaction energy", "definition": "The energy of the products apart less that of the surface before the step. It's negative where the step releases energy. The surface after is the lowest of 2 relaxed forms.", "eV": {"r²SCAN+rVV10": -0.67, "HSE06-D3(BJ)": -0.88, "rev-vdW-DF2": -1.02, "RPBE": -2.61, "ωB97M-V on a cluster": -0.75}, "agreement": "The slab's 3 methods with dispersion agree on the sign, and span 0.35 eV, or 52% of r²SCAN+rVV10's value. RPBE, without dispersion, has the same sign as r²SCAN+rVV10.", "zero_point_term_to_add_eV": {"r²SCAN+rVV10": -0.05}}, {"quantity": "reaction energy before anything leaves", "definition": "The energy of the path's end less that of the surface before the step.", "eV": {"r²SCAN+rVV10": -1.03, "HSE06-D3(BJ)": -1.15, "rev-vdW-DF2": -1.25, "RPBE": -2.16, "ωB97M-V on a cluster": -1.05}, "agreement": "The slab's 3 methods with dispersion agree on the sign, and span 0.22 eV, or 21% of r²SCAN+rVV10's value. RPBE, without dispersion, has the same sign as r²SCAN+rVV10.", "zero_point_term_to_add_eV": {"r²SCAN+rVV10": -0.03}}, {"quantity": "desorption energy of what leaves", "definition": "The energy of the products apart less that of the path's end. It includes the surface's relaxation afterwards, and no barrier to it was searched for.", "eV": {"r²SCAN+rVV10": 0.36, "HSE06-D3(BJ)": 0.27, "rev-vdW-DF2": 0.23, "RPBE": -0.45, "ωB97M-V on a cluster": 0.3}, "agreement": "The slab's 3 methods with dispersion agree on the sign, and span 0.13 eV, or 36% of r²SCAN+rVV10's value. RPBE, without dispersion, has the opposite sign to r²SCAN+rVV10.", "zero_point_term_to_add_eV": {"r²SCAN+rVV10": -0.02}}], "notes": ["A separate search over sites and conformers found no product of this equation alone that lies more than 0.05 eV below this path's."], "states": {"about": "All of these are r²SCAN+rVV10's, unless a key names another method. An atom's number is its place in the cell, and a bonded neighbour is any atom within about 1.3 times the sum of the covalent radii, which at a saddle can be a mere contact. Energies count from the surface before the step, with any arriving gas far away. An imaginary wavenumber is from DFT's curvature along a direction that the optimiser's model gave, so its size is roughly a lower limit. A slab's gap and edges are those of the whole thin slab at its k-points, surface states and underside included, so they aren't the material's own. Those points omit Γ, so they can overstate even the slab's gap, and serve only to compare states. Where a molecule has no bound empty level, its LUMO is a state of its box. The dipole is the whole cell's, and is positive where its positive end is on top. Bader's charges are left out where their basins were doubtful, and on a slab with covalent bonds between like atoms, where their signs can mislead. Hirshfeld's are on another scale, and are usually several times smaller. ", "in_order": [{"state": "the surface before the step", "is": "a minimum", "energy_eV": 0.0, "lengths_Å": {"Si49–F80": 3.25, "Si56–F80": 1.58, "Si49–Si46": 2.36, "Si56–Si46": 4.57}, "bonded_neighbours_Å": {"Si46": "Si39 2.34, Si37 2.35, Si49 2.36, Si28 2.41", "Si49": "F87 1.58, F85 1.58, F73 1.59, Si46 2.36", "Si56": "F80 1.58, F88 1.60, Si38 2.37, Si53 2.37", "F80": "Si56 1.58"}, "hirshfeld_charges_e": {"Si46": 0.0, "Si49": 0.46, "Si56": 0.33, "F80": -0.17}, "gap_eV": {"r²SCAN+rVV10": 2.02, "HSE06-D3(BJ)": 2.46}, "band_edges_from_the_vacuum_eV": {"r²SCAN+rVV10": {"highest_filled": -7.05, "lowest_empty": -5.03}, "HSE06-D3(BJ)": {"highest_filled": -7.43, "lowest_empty": -4.97}}, "dipole_e_Å": -1.24}, {"state": "the path's start", "is": "a minimum", "energy_eV": 0.74, "lengths_Å": {"Si49–F80": 2.23, "Si56–F80": 1.64, "Si49–Si46": 2.42, "Si56–Si46": 4.14}, "other_bonds_since_the_reactants": "Si49–F86 formed"}, {"state": "the saddle", "is": "a saddle", "energy_eV": 1.19, "lengths_Å": {"Si49–F80": 1.9, "Si56–F80": 1.71, "Si49–Si46": 3.19, "Si56–Si46": 3.87}, "angles_deg": {"Si56–F80–Si49": 124, "Si46–Si49–F80": 79}, "bonded_neighbours_Å": {"Si46": "Si37 2.34, Si28 2.38, Si39 2.39", "Si49": "F85 1.57, F73 1.57, F87 1.58, F86 1.79, F80 1.90", "Si56": "F88 1.59, F80 1.71, Si53 2.32, Si38 2.33", "F80": "Si56 1.71, Si49 1.90"}, "hirshfeld_charges_e": {"Si46": -0.1, "Si49": 0.57, "Si56": 0.31, "F80": -0.08}, "gap_eV": {"r²SCAN+rVV10": 1.77, "HSE06-D3(BJ)": 2.2}, "dipole_e_Å": -1.12, "other_bonds_since_the_reactants": "Si49–F86 formed"}, {"state": "the path's end", "is": "a minimum", "energy_eV": -1.03, "lengths_Å": {"Si49–F80": 1.57, "Si56–F80": 3.08, "Si49–Si46": 4.62, "Si56–Si46": 2.53}, "bonded_neighbours_Å": {"Si46": "Si28 2.34, Si37 2.36, Si39 2.46, Si56 2.53", "Si49": "F73 1.56, F87 1.56, F85 1.56, F80 1.57", "Si56": "F88 1.61, Si53 2.35, Si38 2.40, Si46 2.53", "F80": "Si49 1.57"}, "hirshfeld_charges_e": {"Si46": 0.02, "Si49": 0.66, "Si56": 0.2, "F80": -0.16}, "gap_eV": {"r²SCAN+rVV10": 1.91, "HSE06-D3(BJ)": 2.35}, "dipole_e_Å": -1.12}, {"state": "the surface after the step", "is": "a minimum", "lengths_Å": {"Si56–Si46": 2.55}, "bonded_neighbours_Å": {"Si46": "Si28 2.34, Si37 2.35, Si39 2.47, Si56 2.55", "Si56": "F88 1.60, Si53 2.35, Si38 2.40, Si46 2.55"}, "hirshfeld_charges_e": {"Si46": 0.02, "Si56": 0.21}, "gap_eV": {"r²SCAN+rVV10": 1.89, "HSE06-D3(BJ)": 2.33}, "band_edges_from_the_vacuum_eV": {"r²SCAN+rVV10": {"highest_filled": -6.98, "lowest_empty": -5.09}, "HSE06-D3(BJ)": {"highest_filled": -7.32, "lowest_empty": -5.0}}, "dipole_e_Å": -1.14}, {"state": "the leaving gas", "is": "a molecule of SiF₄", "lengths_Å": {"Si49–F80": 1.56}, "bonded_neighbours_Å": {"Si49": "F85 1.56, F80 1.56, F73 1.56, F87 1.56", "F80": "Si49 1.56"}, "hirshfeld_charges_e": {"Si49": 0.7, "F80": -0.17}, "homo_lumo_gap_eV": {"r²SCAN+rVV10": 10.5, "HSE06-D3(BJ)": 11.51}}]}, "structures": {"about": "Positions in Å of the reacting groups and the atoms that hold them, with the vacuum along +z. The minima and saddles are r²SCAN+rVV10's. The slab is periodic in its plane, so two bonded atoms may be printed a cell apart.", "the path's start": "Si28 5.75 4.04 11.17; Si37 3.84 1.26 13.02; Si38 3.77 6.95 12.85; Si39 7.70 1.35 13.03; Si46 5.72 2.65 13.12; Si49 5.54 3.13 15.48; Si53 2.02 4.13 14.88; Si56 3.65 5.79 14.84; F73 6.09 1.69 15.90; F80 5.20 5.26 14.91; F85 5.71 3.90 16.86; F86 7.28 4.03 15.12; F87 3.94 2.91 15.59; F88 3.55 6.71 16.13", "the saddle": "Si28 5.75 4.00 11.15; Si37 3.90 1.34 12.94; Si38 3.84 6.86 12.90; Si39 7.58 1.43 13.06; Si46 5.67 2.86 13.23; Si49 5.72 3.72 16.30; Si53 2.01 4.00 14.81; Si56 3.61 5.68 14.90; F73 6.22 2.23 16.31; F80 5.19 5.36 15.48; F85 6.22 4.43 17.61; F86 7.18 4.23 15.40; F87 4.17 3.51 16.56; F88 3.22 6.66 16.09", "the path's end": "Si28 5.74 4.08 11.00; Si37 3.80 1.35 12.96; Si38 3.97 6.67 12.93; Si39 7.54 1.57 13.09; Si46 5.51 2.96 13.05; Si49 5.64 2.78 17.67; Si53 2.18 3.98 14.80; Si56 4.34 4.78 14.36; F73 5.75 1.41 18.41; F80 5.46 2.53 16.13; F85 6.94 3.62 17.89; F86 7.07 4.25 15.05; F87 4.40 3.57 18.19; F88 4.95 5.33 15.74"}, "notes_on_the_results": {"doubts": ["The path's start lies 0.74 eV above the surface before the step. No path up to it was converged, so a higher saddle may lie there.", "By the path's start F80, F85, F86 and F88 have already moved by over 1 Å, with Si49–F80 formed. No saddle was located for that, and one may lie higher."]}, "run_times": ["search for the lowest product with the learned potential PET-MAD and D3(BJ), 3 runs (86 to 88 atoms): 164 to 288 s each on 16 vCPUs (AMD EPYC, Intel Xeon).", "relaxations with the learned potential PET-MAD and D3(BJ) (88 atoms): 258 s on 8 vCPUs (AMD EPYC).", "search for the step's paths with the learned potential PET-MAD and D3(BJ) (88 atoms): 2,554 s on 16 vCPUs (AMD EPYC).", "starts for a second search with the learned potential PET-MAD and D3(BJ) (88 atoms): 366 s on 8 vCPUs (AMD EPYC).", "searches for saddles and their ends with a learned potential, and not DFT (88 atoms): 41 s on one shared H100.", "single points on a second search's paths with the learned potential PET-MAD and D3(BJ) (88 atoms): 93 s on 4 vCPUs (AMD EPYC).", "first guesses at the step's saddles with the learned potential PET-MAD and D3(BJ) (88 atoms): 337 s on 16 vCPUs (AMD EPYC).", "relaxations with a learned potential, and not DFT (83 atoms): 9 s on one shared H100.", "checks of the proposed structures with the learned potential PET-MAD and D3(BJ) (88 atoms): 43 s on 8 vCPUs (Intel Xeon).", "single points of a molecule or a capped cluster in HSE06-D3(BJ), ωB97M-V, r²SCAN+rVV10, in a triple-zeta basis, in PySCF, 3 runs (36 atoms): 399 to 459 s each on 32 vCPUs (AMD EPYC).", "single points of a molecule or a capped cluster in HSE06-D3(BJ), ωB97M-V, r²SCAN+rVV10, in a triple-zeta basis, in PySCF (31 atoms): 371 s on 16 vCPUs (AMD EPYC).", "single points of a molecule or a capped cluster in HSE06-D3(BJ), ωB97M-V, r²SCAN+rVV10, in a triple-zeta basis, in PySCF (5 atoms): 41 s on 8 vCPUs (Intel Xeon)."]}